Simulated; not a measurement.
{"formula": "ZnCo2O4", "space_group": "Fd-3m", "property": "the electronic and static permittivities, Born charges and optical vibrations at Γ", "method": {"name": "the dielectric response, starting from the crystal as relaxed in HSE06", "program": "our DFT code", "run_in": "HSE06", "as_run": ["Our DFT code calculated the response to a field and the vibrations at Γ by perturbation theory in HSE06, for the relaxed crystal. The force constants come from a coarser k-mesh than usual, and are corrected by the change that r²SCAN shows between the two."], "by_quantity": ["birefringence: HSE06, of the electrons alone, at long wavelengths; in size", "refractive index: HSE06, of the electrons alone, at long wavelengths"], "in_general": "Perturbation theory gives the electronic permittivity and, except in most magnets, the Born charges. Where it can't take the ground state's functional, another stands in. Harmonic vibrations give the ions' part. Against measurements, r²SCAN's electronic permittivity was typically 5% off (HSE06's 2%), at worst 31% high or 66% low, and the top frequency 3%. Across 120 crystals, r²SCAN's static permittivity was typically 4% off below 20, and 21% above. Our DFT code gives the electrons' response and force constants. A repeat uses VASP. Our own scripts take slopes where runs give only forces or Berry phases, impose symmetry and sum rules, find the modes, and apply Gonze and Lee's formulas."}, "notes": ["Our DFT code calculated the response to a field and the vibrations at Γ by perturbation theory in HSE06, for the relaxed crystal. The force constants come from a coarser k-mesh than usual, and are corrected by the change that r²SCAN shows between the two."], "structure": {"origin_choice": 2, "cell": {"a": 8.052}, "sites": [["Zn", "8a", 0.125, 0.125, 0.125], ["Co", "16d", 0.5, 0.5, 0.5], ["O", "32e", 0.2646, 0.2646, 0.2646]], "relaxed_in": "HSE06", "starting_structure": "a calculated one from the Materials Project"}, "values": {"electronic_permittivity": 5.22, "static_permittivity": 8.4, "refractive_index": 2.285, "birefringence": 0, "lowest_optical_vibration_at_Γ_in_cm⁻¹": 190, "highest_vibration_at_Γ_without_the_longitudinal_shift_in_cm⁻¹": 749, "highest_vibration_at_Γ_with_the_longitudinal_shift_in_cm⁻¹": 749}, "notes_on_the_results": {"notes": ["Electronic permittivity ε∞, with the ions held: 5.22. Well below the gap and above the vibrations, the mean gives a refractive index of 2.285.", "Born charges in e, as means over directions: Zn +2.29, Co +2.47 (principal values +1.76, +1.76 and +3.88), O −1.81.", "Static permittivity, with the ions free and the cell held: 8.42. Of the 3.20 that the ions add to the mean, 1.67 comes from the vibration at 583 cm⁻¹ (kinetic energy 72% O and 28% Co), 0.83 from that at 207 cm⁻¹ (64% Zn, 26% Co and 10% O) and 0.46 from that at 688 cm⁻¹ (82% O and 17% Co). The polar vibrations' mean frequency, weighted by what each adds and taken over inverse squares, is 346 cm⁻¹.", "Optical vibrations at Γ, without the longitudinal shift, in cm⁻¹: 190 (×3), 207* (×3), 256 (×3), 382 (×2), 404* (×3), 489 (×3), 494, 525 (×2), 544 (×3), 545 (×2), 553 (×3), 583* (×3), 657 (×3), 688* (×3), 718, 749. Those marked * are infrared-active. The lowest one's kinetic energy is 95% Zn, and the highest one's 100% O. With the field that a long polar wave brings, the polar vibrations reach 748 cm⁻¹ at most, so the highest frequency is still the 749 of one that isn't polar."]}, "run_times": {"this_calculation": ["Our DFT code, HSE06 DFPT Γ-point phonons with their ground state (14 atoms, 4×4×4 k-mesh): 2.9 min on 16 vCPUs (AMD EPYC).", "Our DFT code, r²SCAN DFPT Γ-point phonons with their ground state (14 atoms, 4×4×4 k-mesh): 27 s on 4 vCPUs (AMD EPYC).", "Our DFT code, r²SCAN DFPT Γ-point phonons with their ground state (14 atoms, 5×5×5 k-mesh): 14 s on 16 vCPUs (AMD EPYC).", "Our DFT code, HSE06 single point (14 atoms, 3×3×3 k-mesh): 14 s on 16 vCPUs (AMD EPYC).", "Our DFT code, HSE06 DFPT permittivity and Born charges with their ground state (14 atoms, 3×3×3 k-mesh): 65 s on 16 vCPUs (Intel Xeon).", "Together these used 73 vCPU-minutes."]}}